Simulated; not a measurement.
{"formula": "LuBiO4", "space_group": "P2_1/c", "property": "Seebeck coefficient against doping and temperature", "of": {"carriers": "electrons"}, "method": {"name": "Boltzmann equation at a constant relaxation time, on HSE06's bands with spin–orbit coupling, as our own script fitted them to its levels and r²SCAN's", "program": "The DFT code and BoltzTraP2 26.3.1", "known_error": "In our only tests with gaps over 1 eV in r²SCAN, on three oxides and TiCoSb, whose gaps reach 2.2 eV, it fell short of all 14 measured coefficients, typically by a third."}, "notes": ["BoltzTraP2 interpolated the bands from 138 k-points that symmetry leaves distinct, and misses further points near the edges by about 4 meV.", "Each mass is that of one parabolic band with as many electrons and the same conductivity or Seebeck coefficient.", "The values without an axis are for grains of all orientations side by side. In so low a symmetry the axes are the conductivity's principal ones, which are found anew at each doping and temperature.", "While one sign of carrier conducts, the coefficient depends on how the relaxation time changes with energy, and not on its length. The second set of values has scattering in proportion to the density of states, which in doped crystals missed measurements by more, nearly always falling short, and sometimes had the wrong sign.", "The highest power factor is sought among the dopings of 10¹⁷ to 10²¹ per cm³ that give the coefficient the carriers' own sign, and leave the Fermi level within 0.5 eV of the gap.", "Doping only moves the Fermi level in the static crystal's bands, which is crude at 10²¹ per cm³. Phonon drag and polarons are left out, and whether the crystal can be so doped or so heated isn't calculated.", "The remaining notes are on the crystal's structure and ground state.", "The gap in r²SCAN is typically 20 to 30% too narrow, by our tests."], "caution": "Some of these results are doubtful; see the notes after them.", "structure": {"cell": {"a": 7.676, "b": 5.371, "c": 7.655, "beta": 96.28}, "sites": [["Lu", "4e", 0.1364, 0.2327, 0.3794], ["Bi", "4e", 0.338, 0.7309, 0.1768], ["O", "4e", 0.1036, 0.5154, 0.1702], ["O", "4e", 0.1672, 0.0179, 0.108], ["O", "4e", 0.3272, 0.5855, 0.9235], ["O", "4e", 0.4165, 0.0971, 0.8222]], "relaxed_in": "r²SCAN", "starting_structure": "a guess, made by putting other elements into another crystal's structure, and relaxing or resizing it with learned potentials"}, "values": {"net_doping_per_cm3": [1e+18, 1e+19, 1e+20, 1e+21], "seebeck_coefficient_microvolt_per_K": {"300 K": [-369, -183, -56, null], "600 K": [-463, -269, -106, null], "900 K": [-520, -324, -148, null]}, "seebeck_coefficient_with_scattering_by_density_of_states_microvolt_per_K": {"300 K": [-316, -136, -27, null], "600 K": [-405, -213, -57, null], "900 K": [-457, -261, -87, null]}, "seebeck_coefficient_by_axis_microvolt_per_K": {"best conducting": {"300 K": [-371, -185, -59, null], "600 K": [-468, -274, -113, null], "900 K": [-529, -334, -159, null]}, "second": {"300 K": [-367, -180, -53, null], "600 K": [-458, -264, -99, null], "900 K": [-510, -314, -146, null]}, "third": {"300 K": [-368, -182, -56, null], "600 K": [-462, -268, -106, null], "900 K": [-519, -323, -135, null]}}, "conductivity_over_relaxation_time_1e18_per_ohm_m_s": {"300 K": [0.07, 0.69, 5.8, null], "600 K": [0.064, 0.63, 5.5, null], "900 K": [0.058, 0.57, 5.1, null]}, "conductivity_over_relaxation_time_by_axis_1e18_per_ohm_m_s": {"best conducting": {"300 K": [0.076, 0.75, 6.7, null], "600 K": [0.071, 0.71, 6.5, null], "900 K": [0.066, 0.66, 6.1, null]}, "second": {"300 K": [0.07, 0.68, 5.5, null], "600 K": [0.062, 0.61, 5.1, null], "900 K": [0.054, 0.53, 4.6, null]}, "third": {"300 K": [0.064, 0.63, 5.3, null], "600 K": [0.058, 0.57, 5.0, null], "900 K": [0.052, 0.52, 4.6, null]}}, "fermi_level_above_the_conduction_band_bottom_eV": {"300 K": [-0.04, 0.03, 0.18, null], "600 K": [-0.15, -0.02, 0.17, null], "900 K": [-0.28, -0.09, 0.14, null]}, "conductivity_mass_in_electron_masses": {"300 K": [0.4, 0.41, 0.48, null], "600 K": [0.44, 0.45, 0.51, null], "900 K": [0.49, 0.49, 0.55, null]}, "seebeck_mass_in_electron_masses": {"300 K": [0.38, 0.38, 0.41, null], "600 K": [0.39, 0.4, 0.42, null], "900 K": [0.41, 0.41, 0.43, null]}, "highest_power_factor_over_relaxation_time_1e10_W_per_m_K2_s": {"300 K": 2.4, "600 K": 6.5, "900 K": 11}, "doping_at_that_power_factor_per_cm3": {"300 K": 2e+19, "600 K": 6e+19, "900 K": 1e+20}, "seebeck_coefficient_at_that_power_factor_microvolt_per_K": {"300 K": -132, "600 K": -138, "900 K": -146}, "gap_of_these_bands_eV": 2.15}, "ground_state": {"method": "r²SCAN", "program": "dft", "energy_above_hull_meV_per_atom": 0, "magnetic_order": "none"}, "notes_on_the_results": {"notes": ["The bands are r²SCAN's, corrected by a fit to HSE06's own levels at 50 k-points. Near the edges the fit misses a point that is left out of it by about 19 meV, on average.", "The bands have a gap of 2.15 eV, against a gap of 1.12 eV in r²SCAN with spin–orbit coupling.", "Within 0.3 eV of their bottom, the conduction bands have minima at Γ (one valley). Near the valence band's top the fit misses one of HSE06's own levels by 53 meV.", "A null Seebeck coefficient at one doping is where the Fermi level would lie over 0.5 eV beyond the gap, which wasn't calculated."]}, "run_times": {"this_property": ["r²SCAN+SOC single point with band energies, 5 runs (24 atoms, 32 k-points): from 13 s (bands at 8 k-points) to 75 s (bands at 58 k-points) on 16 vCPUs, summing to 3.8 min.", "Gaussian-process model of a hybrid's correction to the bands, 4 runs: 1 to 2 s each on 4 vCPUs (Intel Xeon), summing to 5 s.", "HSE06+SOC single point with band energies, 7 runs (24 atoms, 18 k-points, bands at 6 k-points, light settings): 1.7 to 4.9 min each on 32 vCPUs, summing to 19 min.", "BoltzTraP2, band interpolation and Boltzmann transport (24 atoms, 29 bands, 138 irreducible k-points): 6 s on 4 vCPUs (Intel Xeon).", "BoltzTraP2, band interpolation and search for valleys (24 atoms, 29 bands, 138 irreducible k-points): 2 s on 4 vCPUs (Intel Xeon).", "Together these used 11 vCPU-hours."]}}